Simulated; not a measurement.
{"formula": "NaFeVSe3", "space_group": "P2_1/m", "property": "Bader charges", "method": {"name": "r²SCAN, with Bader's analysis of the density", "program": "our DFT code", "known_error": "In our tests on over 100 crystals, our DFT code's and VASP's mean charges of an element differed by 0.01 e in the median, and by about 0.3 e at most, in perchlorates, where our DFT code's match a calculation with all the electrons."}, "notes": ["A Bader charge is not an oxidation state: in a salt it's usually smaller, and in an alloy it also counts how the atoms share the space.", "Our own script averages the atoms' charges, and gives any maximum of the density on a bond between two like atoms of a non-metal or metalloid to those atoms.", "Electrons between the atoms, as in an electride, count as an atom's unless the density has a maximum there.", "The remaining notes are on the crystal's structure and ground state.", "Without a U, r²SCAN can turn an insulating sulfide or selenide with moments into a metal, as r²SCAN did GaV₄S₈ in our tests, though most such metals had no gap in HSE06 either.", "r²SCAN can give a metal moments that are too large, or that the real one lacks, and can choose the wrong order."], "caution": "The crystal's structure or ground state is in some doubt; see the notes after the results.", "values": {"mean_charges_e": {"Na": 0.87, "Fe": 0.72, "V": 1.39, "Se": -0.99}, "mean_basin_volumes_Å3": {"Na": 9.9, "Fe": 12.5, "V": 10.6, "Se": 30.9}}, "structure": {"cell": {"a": 7.822, "b": 3.657, "c": 9.291, "beta": 109.07}, "sites": [["Na", "2e", 0.2639, 0.25, 0.2398], ["Fe", "2e", 0.4176, 0.25, 0.9015], ["V", "2e", 0.8167, 0.25, 0.3377], ["Se", "2e", 0.4049, 0.25, 0.6433], ["Se", "2e", 0.7584, 0.25, 0.0424], ["Se", "2e", 0.9429, 0.25, 0.6326]], "relaxed_in": "r²SCAN", "starting_structure": "a calculated one from the Alexandria database"}, "ground_state": {"method": "r²SCAN", "program": "our DFT code", "energy_above_hull_meV_per_atom": 19, "magnetic_order": "ferrimagnetic", "kind_of_order_is_decided_in_this_method": false}, "notes_on_the_results": {"notes": ["The remaining notes are on the crystal's structure and ground state.", "The magnetic order is undecided, since the lowest states are too close to rank with confidence."]}, "run_times": {"this_property": ["Our DFT code, r²SCAN single point with Bader charges (12 atoms, 360 k-points, spin-polarised): 1.7 min on 16 vCPUs (Intel Xeon)."]}}